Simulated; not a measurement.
{"formula": "W2MnFe3", "space_group": "P6_3/mmc", "property": "magnetic moments under pressure", "method": {"name": "r²SCAN, from cells of slightly less and more volume with the shape and atoms relaxed, at 0 K", "program": "dft", "known_error": "In our tests of r²SCAN on three strongly magnetic metals, the net moment's fall with pressure was within 12% of the measured one in two of them, but three times too small in YFe₂, and in 29 crystals whose d ln m/d ln V was 1 or more, another meta-GGA found no magnetic order in half, and typically differed by a factor of two in the rest."}, "notes": ["The values leave out spin–orbit coupling.", "The remaining notes are on the crystal's structure and ground state.", "r²SCAN puts the magnetic metals Cr, Fe and Co too low in energy beside many of their compounds, so one that has been made can seem unstable, most of all where that element is among its competing phases.", "r²SCAN can give a metal moments that are too large, or that the real one lacks, and can choose the wrong order."], "structure": {"cell": {"a": 4.704, "c": 7.862}, "sites": [["W", "4f", "1/3", "2/3", 0.0684], ["Mn", "2a", 0, 0, 0], ["Fe", "6h", 0.8274, 0.6548, 0.25]], "relaxed_in": "r²SCAN", "starting_structure": "a calculated one from the Open Quantum Materials Database"}, "values": {"log_moment_slope_with_log_volume": 2.12, "hydrostatic_bulk_modulus_GPa": 223}, "ground_state": {"method": "r²SCAN", "program": "dft", "energy_above_hull_meV_per_atom": 137, "magnetic_order": "ferrimagnetic"}, "notes_on_the_results": {"notes": ["With 2% less and more volume (steps of 0.02 in ln V), and the shape and atoms relaxed, in the same magnetic order, the pressure changes by +4.67 and −4.24 GPa, which is a bulk modulus of 223 GPa. Each 1% of volume changes a by 0.28% and c by 0.44%.", "The integral of the spin density's size, which is 1.52 μB per atom, changes by −4.26% when squeezed and by +4.20% when stretched, so d ln m/d ln V is 2.12. The net moment changes by −0.150 and +0.151 μB per formula unit."]}, "run_times": {"this_property": ["r²SCAN relaxation in a fixed cell, 5 runs (12 atoms, 847 k-points, spin-polarised): from 29 s (2 steps) to 83 s (4 steps) on 16 vCPUs (Intel Xeon), summing to 3.7 min."]}}